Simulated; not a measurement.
{"material": "amorphous Si₃₄Ge₂₆Te₄₀", "nominal_atomic_percent": {"Ge": 26.0, "Si": 34.0, "Te": 40.0}, "how_its_cells_were_made": "A learned potential (a NEP) cooled 6 melts of about 100 atoms (starting temperature 1200 K) at 0.7 K/ps, under 0.3 GPa, and another, PET-MAD, annealed them. VASP, in r²SCAN+rVV10 without spin, then relaxed each glass's atoms and volume at 0 K. The melts were cooled under a load, which was chosen to bring six trial glasses near their measured densities. So fast a quench leaves more disorder than a real glass has, and the composition may really crystallise or unmix.", "cell": "Number 6 of 6. One cell's values scatter about the glass's.", "atoms_in_the_cell": {"Ge": 26, "Si": 34, "Te": 40}, "structure": {"method": "A learned potential's quench, last relaxed in r²SCAN+rVV10 by our DFT code.", "cubic_cell_side_angstrom": 14.381, "positions_angstrom": {"Ge": [[14.04, 3.49, 1.46], [4.19, 14.07, 6.46], [7.21, 4.25, 2.13], [12.08, 2.2, 0.85], [12.78, 5.38, 2.45], [12.66, 9.26, 5.87], [3.31, 4.34, 9.08], [2.03, 11.95, 8.82], [11.74, 7.49, 9.65], [10.48, 3.83, 14.32], [5.88, 11.98, 10.02], [0.06, 11.04, 5.87], [8.31, 0.31, 8.5], [2.76, 5.41, 2.35], [4.34, 5.34, 13.71], [11.84, 12.22, 10.88], [6.52, 0.69, 6.66], [0.46, 0.37, 6.65], [6.65, 10.95, 13.8], [4.19, 2.18, 3.11], [5.19, 5.62, 1.59], [4.74, 8.04, 10.48], [11.15, 6.56, 11.88], [13.19, 6.79, 6.17], [10.47, 14.17, 7.11], [14.23, 12.65, 7.75]], "Si": [[11.83, 12.44, 8.41], [12.13, 5.17, 4.7], [8.04, 8.05, 2.49], [7.96, 13.32, 10.54], [8.21, 3.11, 0.19], [6.45, 2.59, 3.84], [11.5, 7.55, 14.05], [2.73, 9.31, 3.58], [13.85, 7.48, 2.37], [8.99, 5.9, 2.61], [1.56, 7.29, 3.42], [13.65, 11.97, 12.52], [6.22, 0.35, 0.07], [10.84, 5.82, 1.17], [5.34, 4.21, 11.85], [11.03, 10.52, 7.19], [2.67, 8.12, 9.19], [0.82, 0.18, 4.26], [2.64, 8.18, 6.8], [10.78, 9.8, 14.01], [1.16, 6.72, 5.68], [12.66, 1.03, 13.15], [4.93, 9.34, 0.34], [11.17, 4.15, 12.05], [7.35, 3.0, 12.35], [12.83, 2.91, 4.79], [2.3, 3.58, 3.82], [9.11, 3.75, 10.98], [5.76, 7.87, 1.99], [4.91, 8.73, 3.96], [3.58, 11.78, 6.98], [0.33, 2.37, 3.48], [2.31, 10.27, 5.69], [1.39, 9.92, 9.91]], "Te": [[8.84, 2.97, 8.63], [5.72, 10.74, 7.74], [14.0, 12.43, 3.64], [12.51, 11.49, 0.35], [13.39, 3.02, 11.73], [3.72, 7.8, 12.95], [4.88, 7.22, 5.99], [2.6, 1.26, 7.79], [3.42, 2.7, 11.28], [8.8, 10.22, 1.24], [14.0, 7.73, 14.25], [7.5, 0.32, 4.23], [4.29, 2.03, 0.45], [9.64, 12.01, 5.72], [13.44, 9.45, 9.09], [6.06, 3.27, 6.23], [8.24, 8.77, 4.89], [2.72, 10.37, 1.32], [1.24, 10.37, 12.35], [5.71, 5.65, 9.73], [1.63, 6.13, 10.23], [12.94, 2.05, 7.17], [10.2, 10.29, 11.6], [8.55, 0.72, 0.89], [6.41, 10.76, 4.17], [0.45, 14.13, 13.14], [8.59, 6.28, 11.45], [1.88, 4.38, 6.18], [6.7, 9.62, 11.08], [9.71, 8.66, 8.34], [12.1, 9.11, 3.28], [12.57, 5.44, 8.34], [3.37, 14.12, 3.86], [9.64, 5.47, 5.04], [11.19, 1.53, 3.31], [5.17, 12.68, 0.85], [10.68, 14.34, 11.97], [3.58, 13.1, 10.62], [6.38, 0.65, 11.86], [1.8, 4.47, 0.03]]}}, "density": {"method": "The volume that VASP's r²SCAN+rVV10 gave after the learned potential's quench.", "known_error": "It was about 4% under the measured density in 32 chalcogenide glasses and films.", "g_per_cm3": 4.44}, "thermal_conductivity": {"method": "Calculated by the harmonic theory of Allen and Feldman, in r²SCAN+rVV10 without spin, by our plane-wave PAW DFT code. That relaxed the cell's atoms again at its volume, to 0.003 eV/Å, and found its force constants by perturbation theory, at 300 eV and Γ. They were interpolated to 4×4×4 wavevectors, with the long-ranged forces of the Born charges. A mode's diffusivity sums its couplings to the others by the heat flux, and we gave that sum's delta function a Gaussian's standard deviation of 0.49 meV, which is four spacings of the lower half of the modes. The modes have Bose–Einstein statistics, and the structure is frozen at every temperature. Anharmonicity, the long free paths of sound waves, any electrons' heat and a film's interfaces are left out.", "known_error": "It usually reads low, and it failed its check on changes. For about 35 chalcogenide glasses and films at room temperature, it gave a median of about 0.75 of the measured value, and 0.6 to 1.15 for eight in ten. Most bulk selenides read about 0.7, as did Ge₂Sb₂Te₅, the best-measured film, while one laboratory's films and two Te-rich glasses mostly read high. It followed the changes among bulk Ge–Ga–Se glasses, but among like tellurides it did worse than assuming none. Other temperatures are unchecked, and many such glasses soften or crystallise below 600 K.", "at_300_k_w_per_m_k": 0.149, "along_x_y_and_z_at_300_k_w_per_m_k": [0.137, 0.164, 0.146], "by_temperature_w_per_m_k": {"100 K": 0.131, "150 K": 0.141, "200 K": 0.145, "250 K": 0.147, "300 K": 0.149, "400 K": 0.15, "500 K": 0.151, "600 K": 0.152}}, "dielectric_response": {"method": "Perturbation theory in r²SCAN+rVV10 by our DFT code, on one shifted k-point, with the ions' part from the harmonic modes at Γ. One soft mode can dominate that part in a cell.", "known_error": "These weren't checked against measurements, and defect levels in a quenched cell's gap can inflate them. In 99 chalcogenide cells the electronic constant was a median 6% above that of a method in VASP, and the static one 9%. In this cell, the program warned that the k-points may be too few for this response.", "electronic_dielectric_constant": 13.3, "static_dielectric_constant": 17.3, "mean_born_charges_e": {"Ge": 0.79, "Si": 0.8, "Te": -1.19}}, "run_times": ["r²SCAN+rVV10 relaxation, perturbation theory with a field and Allen–Feldman sums in our DFT code (100 atoms): 746 s on 16 vCPUs (AMD EPYC)."]}